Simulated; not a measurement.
{"material": "amorphous Sb₅₃Te₄₇", "family": "selector and phase-change alloys", "design": {"base": "Te", "second": "Sb", "second_percent": 53, "third": null, "third_percent": 0, "fourth": null, "fourth_percent": 0}, "nominal_atomic_percent": {"Sb": 53.0, "Te": 47.0}, "method": "One cell of this glass, which learned potentials quenched from the melt and DFT then relaxed. One cell's values scatter about the glass's. The melts were cooled under a load, which was chosen to bring six trial glasses near their measured densities. So fast a quench leaves more disorder than a real glass has, and the composition may really crystallise or unmix. VASP then calculated the cells in r²SCAN+rVV10 at one k-point, without spin. A cell counts as relaxed if no force is over 0.15 eV/Å. A learned potential proposes how the ions follow a strain or a field, and directions in which it slides are pinned. That can leave one cell's modulus a fifth too high. The moduli are Voigt's averages, an upper bound. Neighbours are counted within 0.4 Å of the sum of their covalent radii but not across four-membered rings, and their means are over the atoms. The mean bond length averages each kind of bond's median. The formation energy is from the elements' crystals and molecules, whose runs had their own cutoff and k-meshes, with no correction. The electrons' responses are plain r²SCAN's. The spectrum is of independent electrons on a finer mesh, with the empty bands raised by HSE06's shift. Tauc's line is fitted where α is 100,000 to 400,000 per cm. The index is at 1550 nm, from that spectrum alone. The index leaves out the defects' absorption, below the Tauc gap or under 0.25 eV in r²SCAN. A nearly gapless cell's index can be a fifth from the others'.", "check_against_measurements": {"summary": "Against measurements on chalcogenide films and glasses, this method's mean error, and its root-mean-square error in a change, were: density 3% low and 4% (32 cases, and 1 with no value); Young's modulus 14% low and 20% (32 cases); index 7% high and 11% (18 cases); dielectric constant κ 4% high and 24% (8 cases, and 2 with no value); Tauc gap 22% low and 29% (27 cases). Over amorphous materials of all sorts, they were 1% high and 2% for 50 bond lengths, and 1% high and 13% for 53 coordination numbers. Between like materials the Tauc gap did no better than predicting no change. There were too few cases to judge dielectric constant κ. No formation energy or thermal conductivity was compared.", "properties": {"density": {"bar": "met", "least_change_taken_as_resolved": "10%"}, "Young's modulus": {"bar": "missed, with an error in a change of 20%, against a bar of 13% and 44% for predicting no change", "least_change_taken_as_resolved": "22%"}, "refractive index": {"bar": "missed, with an error in a change of 11%, against a bar of 3.5% and 22% for predicting no change", "least_change_taken_as_resolved": "13%"}, "mean bond length": {"bar": "missed, with an error in a change of 2.7% among films, against a bar of 2% and 22% for predicting no change", "least_change_taken_as_resolved": "4%"}, "mean coordination number": {"bar": "missed, with an error in a change of 13% (15% among films), against a bar of 10% and 69% for predicting no change", "least_change_taken_as_resolved": "17%"}}, "failed": {"Tauc gap, between like materials": "an error in a change of 29%, against a bar of 9% and 24% for predicting no change"}}, "atoms_in_the_cell": {"Sb": 52, "Te": 46}, "density_g_per_cm3": 6.033, "youngs_modulus_gpa": 24.234, "mean_coordination": 2.878, "mean_bond_length_angstrom": 2.925, "formation_energy_ev_per_atom": 0.034, "bulk_modulus_gpa": 18.104, "shear_modulus_gpa": 9.489, "failures": [], "structure_from_the_learned_potential": {"cubic_cell_side_angstrom": 14.766, "positions_angstrom": {"Sb": [[10.312, 4.873, 0.506], [10.706, 2.233, 7.861], [1.247, 6.228, 13.638], [3.413, 4.602, 5.75], [12.48, 11.219, 5.745], [6.406, 2.805, 2.894], [9.318, 5.474, 5.494], [14.324, 14.121, 13.074], [11.118, 13.583, 4.42], [13.837, 8.269, 10.905], [0.495, 3.907, 2.284], [8.262, 8.535, 0.035], [8.367, 10.954, 11.192], [6.525, 9.588, 9.418], [7.803, 6.176, 11.329], [1.157, 7.308, 1.705], [1.169, 12.164, 5.929], [10.061, 11.38, 8.895], [10.347, 14.099, 7.283], [2.943, 8.604, 5.093], [13.35, 1.352, 9.868], [12.952, 10.508, 12.649], [2.695, 0.573, 4.46], [11.0, 3.892, 3.741], [10.954, 8.6, 8.683], [5.757, 7.926, 5.491], [8.798, 0.418, 10.53], [13.294, 7.356, 5.926], [6.577, 1.413, 14.585], [10.986, 2.165, 14.29], [4.792, 8.715, 0.469], [0.828, 0.452, 0.707], [12.651, 12.02, 9.948], [8.823, 1.433, 3.761], [1.214, 0.602, 11.072], [8.744, 2.584, 12.394], [6.497, 1.413, 8.974], [4.818, 0.184, 11.01], [3.524, 7.085, 9.53], [7.046, 14.019, 12.584], [1.363, 12.629, 10.048], [0.2, 5.249, 10.606], [11.672, 6.006, 12.959], [3.165, 4.482, 10.847], [0.891, 11.543, 12.761], [7.118, 12.109, 0.905], [13.232, 3.524, 12.171], [4.583, 12.167, 6.921], [0.365, 12.613, 2.068], [3.833, 2.188, 13.704], [11.569, 10.172, 1.816], [6.912, 14.054, 4.409]], "Te": [[1.576, 6.626, 6.689], [12.326, 2.165, 5.556], [5.323, 14.358, 1.717], [7.183, 5.42, 3.521], [14.556, 14.182, 4.319], [3.563, 6.334, 2.835], [11.775, 14.299, 11.745], [0.019, 3.752, 8.203], [8.288, 3.171, 6.729], [10.707, 8.904, 5.788], [9.892, 7.714, 2.152], [9.646, 8.325, 12.149], [13.392, 13.881, 7.865], [6.014, 3.503, 11.1], [6.284, 9.915, 2.56], [5.474, 5.955, 7.591], [6.88, 10.359, 6.416], [12.051, 5.558, 7.812], [3.918, 5.435, 13.66], [1.767, 8.643, 11.71], [5.196, 1.922, 5.344], [2.237, 9.769, 0.94], [10.277, 4.452, 10.822], [2.826, 10.069, 7.68], [3.452, 11.998, 4.179], [4.242, 12.291, 10.182], [8.892, 12.008, 3.738], [7.443, 13.795, 7.337], [12.951, 5.962, 3.448], [7.681, 5.342, 14.312], [1.079, 2.976, 4.948], [5.373, 7.963, 11.6], [12.569, 12.926, 1.012], [2.958, 14.126, 13.815], [13.106, 8.532, 14.738], [5.493, 10.968, 13.605], [0.657, 3.29, 13.902], [13.963, 9.644, 8.405], [13.202, 1.986, 2.005], [9.766, 11.057, 14.525], [14.228, 9.963, 3.922], [9.445, 0.374, 1.136], [2.993, 2.411, 1.757], [2.384, 14.462, 7.223], [2.892, 3.031, 8.194], [8.28, 7.451, 8.583]]}}, "structure_relaxed_by_dft": {"cubic_cell_side_angstrom": 14.975, "positions_angstrom": {"Sb": [[10.51, 4.864, 0.496], [10.633, 2.31, 8.008], [1.185, 6.498, 13.834], [3.333, 4.635, 5.962], [12.768, 11.582, 5.707], [6.502, 2.951, 2.834], [9.485, 5.655, 5.451], [14.444, 14.377, 13.262], [11.121, 13.838, 4.661], [14.08, 8.351, 10.882], [0.376, 4.123, 2.35], [8.558, 8.646, 14.919], [8.445, 11.253, 11.097], [6.659, 9.603, 9.535], [8.099, 6.195, 11.524], [1.085, 7.786, 1.627], [1.248, 12.482, 6.137], [10.139, 11.658, 8.911], [10.248, 14.331, 7.463], [2.673, 8.777, 5.504], [13.563, 1.381, 10.024], [13.133, 10.559, 12.562], [2.801, 0.769, 4.474], [11.201, 3.919, 3.869], [11.016, 8.729, 8.629], [5.505, 8.057, 5.439], [8.859, 0.367, 10.822], [13.707, 7.577, 6.253], [6.686, 1.329, 14.853], [11.079, 2.112, 14.519], [5.025, 8.787, 0.591], [0.819, 0.626, 0.68], [12.685, 12.384, 10.057], [8.845, 1.493, 3.745], [1.151, 0.536, 11.179], [8.821, 2.573, 12.609], [6.684, 1.472, 9.185], [4.859, 0.15, 11.117], [3.708, 7.145, 9.719], [7.045, 14.178, 12.782], [1.333, 12.763, 10.247], [0.149, 5.029, 10.725], [11.94, 5.919, 13.114], [3.238, 4.527, 10.972], [0.725, 11.841, 12.963], [7.279, 12.255, 0.904], [13.511, 3.262, 12.426], [4.723, 12.141, 7.017], [0.319, 12.426, 2.206], [4.025, 2.126, 13.953], [11.722, 10.424, 1.602], [6.94, 14.332, 4.357]], "Te": [[1.532, 6.609, 7.233], [12.364, 2.175, 5.779], [5.425, 14.511, 1.778], [7.42, 5.529, 3.439], [14.836, 14.261, 4.301], [3.166, 6.505, 3.058], [11.88, 14.408, 12.003], [0.016, 3.438, 8.475], [8.33, 3.492, 6.888], [11.063, 9.202, 5.755], [10.213, 7.877, 2.038], [10.068, 8.206, 12.417], [13.423, 14.09, 7.907], [6.091, 3.591, 11.365], [6.533, 10.087, 2.625], [5.501, 6.094, 7.575], [6.904, 10.322, 6.432], [12.122, 6.013, 7.983], [3.797, 5.584, 13.808], [1.777, 8.589, 11.887], [5.247, 2.156, 5.34], [2.539, 10.042, 0.759], [10.514, 4.391, 11.058], [2.863, 10.261, 8.015], [3.464, 11.852, 4.388], [4.237, 12.486, 10.388], [8.932, 12.236, 3.924], [7.404, 14.077, 7.411], [13.226, 5.906, 3.665], [7.913, 5.424, 14.477], [1.019, 2.989, 4.991], [5.642, 7.966, 11.774], [12.917, 13.078, 0.902], [3.012, 14.402, 13.95], [13.302, 8.758, 14.784], [5.657, 11.024, 13.869], [0.794, 3.088, 14.064], [14.171, 9.802, 8.457], [13.393, 2.066, 2.034], [9.908, 11.273, 14.54], [14.327, 10.102, 3.709], [9.668, 0.322, 1.27], [3.001, 2.507, 1.698], [2.501, 14.804, 7.241], [3.438, 3.004, 8.389], [8.431, 7.507, 8.645]]}}, "run_times": ["melt and quench on a learned NEP in LAMMPS, and an anneal on PET-MAD-S 1.6, 6 runs (98 to 102 atoms): 851 to 1,510 s each on 4 vCPUs (AMD EPYC, Intel Xeon).", "r²SCAN+rVV10 relaxation in VASP, 5 runs (98 to 102 atoms): 993 to 1,884 s each on 16 vCPUs (AMD EPYC, Intel Xeon).", "r²SCAN response to a field in VASP, with no result, 3 runs: 64 to 14,322 s each on 16 vCPUs (AMD EPYC).", "r²SCAN+rVV10 elastic constants in VASP, 5 runs (98 to 102 atoms): 784 to 2,168 s each on 16 vCPUs (AMD EPYC).", "HSE06 levels in VASP, 4 runs (98 to 102 atoms): 139 to 231 s each on 16 vCPUs (AMD EPYC).", "r²SCAN optical spectrum in VASP, 4 runs (98 to 102 atoms): 419 to 632 s each on 16 vCPUs (AMD EPYC, Intel Xeon).", "r²SCAN response to a field in VASP (102 atoms): 4,395 s on 16 vCPUs (AMD EPYC).", "r²SCAN+rVV10 force constants in VASP (102 atoms): 818 s on 16 vCPUs (AMD EPYC)."]}